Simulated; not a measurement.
{"material": "amorphous In₅₆W₁₇Al₁₅Si₁₂ oxide", "nominal_atomic_percent": {"Al": 5.33, "In": 19.89, "O": 64.48, "Si": 4.26, "W": 6.04}, "how_its_cells_were_made": "The learned potential PET-MAD-S 1.6 cooled 6 melts of about 99 atoms (starting temperature 3100 to 3500 K) at 68 to 76 K/ps, with its pressure corrected to DFT's, to 45% of their starting temperature, and then to 300 K in a few ps. VASP, in r²SCAN+rVV10 without spin, then relaxed each glass's atoms and volume at 0 K. Springs kept the hot anions from pairing. So fast a quench leaves more disorder than a real glass has, and the composition may really crystallise or unmix.", "cells": 6, "density": {"method": "The volume that VASP's r²SCAN+rVV10 gave after the learned potential's quench.", "known_error": "It was 4% from the measured density (root mean square) in 45 oxide glasses and dense films.", "g_per_cm3": 5.86}, "thermal_conductivity": {"method": "Calculated by the harmonic theory of Allen and Feldman, in r²SCAN+rVV10 without spin, by our plane-wave PAW DFT code. That relaxed each cell's atoms again at its volume, to 0.003 eV/Å, and found its force constants by perturbation theory, at 500 eV and Γ. They were interpolated to 4×4×4 wavevectors, with the long-ranged forces of the Born charges. A mode's diffusivity sums its couplings to the others by the heat flux, and we gave that sum's delta function a Gaussian's standard deviation of 1 to 1.2 meV, which is four spacings of the lower half of the modes. The modes have Bose–Einstein statistics, and the structure is frozen at every temperature. Anharmonicity, the long free paths of sound waves, any electrons' heat and a film's interfaces are left out.", "known_error": "It usually reads low, and it failed its check on films. For about 55 bulk oxide glasses at room temperature, it gave a median 0.8 of the measured value, and 0.65 to 1.1 for eight in ten. About a quarter of those were measured as diffusivities, which we multiplied by our own heat capacities. For 19 oxide and nitride films the median was 0.8 too, but that range was 0.5 to 1.6, and it predicted the changes between one laboratory's films no better than assuming none. In–Zn and In–Ga–Zn oxides read 0.45 to 0.75, and no oxide of Hf or Zr could be checked. Other temperatures are nearly unchecked, and the cold values can be much lower still, as Si₃N₄'s was at 100 K.", "numerical_tests": "In tests on three to fourteen oxide cells each, other k-points, a higher cutoff or HSE06 moved the value at 300 K by under 2%. Twice the atoms moved Al₂O₃'s by 2%, and SiO₂'s by −1 ± 8%. VASP's force constants, with our own sum, agreed within 3% in two cells.", "cautions": ["Some of these results are doubtful; see the notes after them."], "at_300_k_w_per_m_k": 0.618, "its_standard_error_over_the_cells": 0.02, "by_cell_at_300_k_w_per_m_k": {"1": 0.663, "2": 0.575, "3": 0.555, "4": 0.62, "5": 0.616, "6": 0.68}, "thermal_diffusivity_at_300_k_mm2_per_s": 0.272, "by_temperature_w_per_m_k": {"100 K": 0.357, "150 K": 0.462, "200 K": 0.533, "250 K": 0.582, "300 K": 0.618, "400 K": 0.664, "500 K": 0.691, "600 K": 0.707}, "notes_on_the_results": {"cautions": ["In cells 2 and 6, some interpolated modes away from Γ are imaginary, and are left out."]}}, "minimum_thermal_conductivity": {"method": "Cahill and Pohl's formula, for comparison, with the speeds of sound from Voigt's averages of VASP's r²SCAN+rVV10 elastic constants. For those a learned potential proposed how the ions follow a strain.", "known_error": "For about 75 oxides and nitrides, the value at 300 K was a median 1.0 times the measured one, and 0.7 to 1.6 for eight in ten. Such cells' Young's moduli average about a fifth under the measured ones, so the speeds are probably a tenth low.", "longitudinal_and_transverse_speeds_km_per_s": [4.61, 2.32], "at_300_k_w_per_m_k": 0.83, "at_high_temperature_w_per_m_k": 0.91}, "thermodynamics": {"method": "Our harmonic sums over the same r²SCAN+rVV10 modes of our DFT code, at constant volume.", "known_error": "They weren't checked against measurements. They leave out anharmonicity, expansion, the glass transition and the configurational entropy.", "heat_capacity_j_per_g_k": {"100 K": 0.17, "150 K": 0.246, "200 K": 0.306, "250 K": 0.352, "300 K": 0.387, "400 K": 0.435, "500 K": 0.463, "600 K": 0.482}, "vibrational_entropy_at_300_k_j_per_k_and_mole_of_atoms": 20.2, "zero_point_energy_mev_per_atom": 73.6}, "vibrations": {"method": "Our sums over the same harmonic r²SCAN+rVV10 modes and Allen–Feldman diffusivities of our DFT code, with the cells pooled. A participation ratio is 1 where all atoms share a mode's energy equally.", "known_error": "They weren't checked against measurements. In four cells of various glasses, VASP's wavenumbers agreed within about 5 cm⁻¹ (root mean square). So small a cell describes the lowest band poorly, and overstates a localised mode's participation ratio.", "columns": ["per cent of the modes", "their mean diffusivity in mm²/s", "per cent of the conductivity at 300 K", "their mean participation ratio at Γ", "per cent of the infrared intensity at Γ, by the Born charges of every cell"], "by_wavenumber_per_cm": {"0 to 100": [11.2, 0.478, 26.8, 0.23, 1.1], "100 to 200": [18.4, 0.344, 30.5, 0.34, 5.3], "200 to 300": [14.7, 0.248, 16.4, 0.37, 8.8], "300 to 400": [13.0, 0.197, 10.3, 0.32, 9.4], "400 to 500": [11.0, 0.165, 6.4, 0.26, 12.4], "500 to 600": [9.5, 0.164, 4.6, 0.18, 14.2], "600 to 700": [6.0, 0.14, 2.0, 0.13, 11.4], "700 to 800": [4.9, 0.113, 1.1, 0.1, 11.3], "800 to 900": [5.4, 0.158, 1.3, 0.12, 13.8], "900 to 1000": [4.4, 0.108, 0.5, 0.08, 8.6], "1000 to 1100": [1.3, 0.051, 0.1, 0.04, 3.1], "1100 to 1200": [0.1, 0.043, 0.0, 0.02, 0.5]}}, "dielectric_response": {"method": "Perturbation theory in r²SCAN+rVV10 by our DFT code, on a shifted 2×2×2 mesh, with the ions' part from the harmonic modes at Γ. One soft mode can dominate that part in a cell, so these are medians over every cell.", "known_error": "These weren't themselves checked against measurements. In 356 oxide cells both constants were a median 2% above those of a method in VASP, whose static constant erred by about 25% against measured oxides. That one was 1.6 to 1.8 times too high for five of nine films with much La or Zr, and only 0.4 to 0.6 of the four highest measured constants, those of Nb₂O₅, SrTa₂O₆, LaLuO₃ and a bismuth borate.", "electronic_dielectric_constant": 3.68, "static_dielectric_constant": 13.1, "mean_born_charges_e": {"Al": 2.89, "In": 3.34, "O": -1.97, "Si": 3.33, "W": 5.03}}, "run_times": ["r²SCAN+rVV10 relaxation, perturbation theory with a field and Allen–Feldman sums in our DFT code, 6 runs (96 to 104 atoms): 488 to 762 s each on 16 vCPUs (AMD EPYC)."]}